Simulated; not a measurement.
{"formula": "Ti5Fe4Co", "space_group": "P4/mmm", "property": "relaxed structure and formation energy", "method": {"name": "r²SCAN", "program": "dft", "known_error": "On magnetic metals in our tests, it missed measured formation enthalpies by 0.08 eV per atom and volumes by 2% on average. Its competing phases and elements may have used any of our builds. Put on one zero, their energies agreed within 0.13 meV per atom in nine of ten, but about one magnetic run in fifty ended in another state."}, "notes": ["A learned potential took the relaxation's first steps, and DFT finished it. No distortion of lower symmetry was looked for, except any that an order of spins or orbitals brings, so the crystal may be unstable against one.", "The hull is built from a list of measured and predicted phases of these elements, in the same method. Most of those were relaxed by a learned potential and then loosely by DFT, which in a few left the potential's cell as it was.", "In our tests the cohesive energies of 22 transition metals missed by 0.4 eV per atom on average, and a compound carries its elements' errors in proportion.", "The states at the Fermi level are averaged over about 0.1 eV.", "A label such as Ti1 counts that element's sites, in the structure's order.", "The formation energy is relative to ω-Ti (lower in r²SCAN than its usual form), ferromagnetic bcc Fe and ferromagnetic fcc Co (lower in r²SCAN than its usual form).", "Our list of phases has no other structure of this formula, so none was compared.", "r²SCAN puts the magnetic metals Cr, Fe and Co too low in energy beside many of their compounds, so one that has been made can seem unstable, most of all where that element is among its competing phases. In our tests, the formation energies of CoSb, Co₂P, Zr₂Co, HfCo₂, FeGe, FeSi and Cr₃Si lay about 0.1 to 0.2 eV per atom above measured ones, but those of Pt's alloys with Cr or Fe (CrPt₃, FePt, FePt₃ and Fe₃Pt) lay about as far below.", "r²SCAN can give a metal moments that are too large, or that the real one lacks, and can choose the wrong order."], "caution": "Some of these results are doubtful; see the notes after them.", "values": {"formation_energy_eV_per_atom": -0.257, "energy_above_hull_meV_per_atom": 10, "cohesive_energy_eV_per_atom": 4.94, "band_gap_eV": 0.0, "states_at_fermi_level_per_eV_per_atom": 0.42, "unenhanced_sommerfeld_coefficient_mJ_per_K2_per_mol_of_atoms": 1.0, "density_g_per_cm3": 6.69, "volume_Å3_per_atom": 12.94, "magnetic_order": "ferromagnetic", "kind_of_order_is_decided_in_this_method": false, "net_moment_μB_per_formula_unit": 1.15, "dimensions_of_bonding": 3, "is_polar": false, "nearest_neighbours_Å": {"Ti–Fe": 2.55, "Ti–Co": 2.59}, "neighbours": {"Ti1": "8 Fe at 2.55 Å and 6 Ti (4 at 2.95 and 2 at 2.96 Å)", "Ti2": "8 Fe at 2.56 Å and 6 Ti (4 at 2.95, 1 at 2.96 and 1 at 2.97 Å)", "Ti3": "4 Fe at 2.55 Å, 4 Co at 2.59 Å and 6 Ti (4 at 2.95, 1 at 2.97 and 1 at 3.07 Å)", "Fe1": "8 Ti (4 at 2.55 and 4 at 2.56 Å) and 6 Fe (5 at 2.95 and 1 at 2.98 Å)", "Fe2": "8 Ti (4 at 2.55 and 4 at 2.56 Å), 5 Fe (4 at 2.95 and 1 at 2.98 Å) and 1 Co at 3.00 Å", "Co": "8 Ti at 2.59 Å, 4 Co at 2.95 Å and 2 Fe at 3.00 Å"}, "lowest_mixture_of_other_formulas": [{"formula": "TiFe", "space_group": "Pm-3m", "share_of_atoms": 0.6, "formation_energy_eV_per_atom": -0.228, "structure_is_from": "the Materials Project"}, {"formula": "Ti2FeCo", "space_group": "Fm-3m", "share_of_atoms": 0.4, "formation_energy_eV_per_atom": -0.324, "structure_is_from": "the Materials Project"}], "energy_above_that_mixture_meV_per_atom": 10}, "structure": {"cell": {"a": 2.946, "c": 14.914}, "sites": [["Ti", "1a", 0, 0, 0], ["Ti", "2g", 0, 0, 0.1983], ["Ti", "2g", 0, 0, 0.3972], ["Fe", "2h", 0.5, 0.5, 0.099], ["Fe", "2h", 0.5, 0.5, 0.2986], ["Co", "1d", 0.5, 0.5, 0.5]], "relaxed_in": "r²SCAN", "before_relaxation": {"source": "a calculated one from the Alexandria database", "space_group": "P4/mmm", "cell": {"a": 2.96, "c": 14.736}, "sites": [["Ti", "1a", 0, 0, 0], ["Ti", "2g", 0, 0, 0.1998], ["Ti", "2g", 0, 0, 0.3994], ["Fe", "2h", 0.5, 0.5, 0.1002], ["Fe", "2h", 0.5, 0.5, 0.3009], ["Co", "1d", 0.5, 0.5, 0.5]]}}, "notes_on_the_results": {"notes": ["The relaxed crystal is itself among the listed phases, one from Alexandria.", "The magnetic order is undecided, since the lowest states are too close to rank with confidence."]}, "run_times": {"relaxation_and_ground_state": ["The learned potential PET-OMat, first guess at the structure, which DFT may not use (10 atoms): 10 s on 4 vCPUs (Intel Xeon).", "r²SCAN single point, 4 runs (10 atoms, spin-polarised): from 34 s (64 k-points) to 82 s (392 k-points, light settings) on 4 vCPUs (AMD EPYC), summing to 4.2 min.", "r²SCAN relaxation, 4 runs (spin-polarised): from 19 s (10 atoms, 288 k-points, 7 steps) to 86 s (20 atoms, 338 k-points, 5 steps) on 16 vCPUs (AMD EPYC), summing to 3.1 min.", "r²SCAN single point, 20 runs (10 atoms): from 14 s (507 k-points, light settings) to 80 s (507 k-points, spin-polarised, light settings) on 4 vCPUs (AMD EPYC), summing to 13 min.", "r²SCAN single point, 21 runs (spin-polarised): from 13 s (20 atoms, 196 k-points, light settings) to 48 s (40 atoms, 128 k-points, light settings) on 16 vCPUs (AMD EPYC), summing to 9.5 min.", "r²SCAN single point with band energies (10 atoms, 676 k-points, bands at 169 k-points, spin-polarised): 21 s on 16 vCPUs (AMD EPYC).", "Together these used 4.6 vCPU-hours."]}}